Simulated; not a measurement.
{"formula": "Li2CuUSe4", "space_group": "P2/m", "property": "band gap", "method": {"name": "HSE06, without phonons or spin–orbit coupling", "program": "dft", "known_error": "We have no test on such magnets, and in our tests on four magnetic dioxides of actinides HSE06 missed the measured gap by 0.3 eV on average."}, "notes": ["Whether the gap is direct is judged in the zone of the magnetic cell, which is twice as large as the crystal's primitive cell and folds its bands.", "HSE06 with spin–orbit coupling isn't set up here for magnets.", "Spin–orbit coupling, which is left out, splits a partly filled f shell, and may change this gap markedly.", "The remaining notes are on the crystal's structure and ground state.", "A partly filled 5f shell has several states in r²SCAN, and a calculation can end in one that is up to 0.1 eV per atom above the lowest, with another gap and another ranking of the magnetic orders.", "The ground state's moments on uranium are the spins alone, without the orbital moments that spin–orbit coupling brings. The real moments on uranium, and their order, may be quite different, or they may vanish.", "r²SCAN puts the filled 5f levels of uranium too high and the empty ones too low, which can close a gap.", "r²SCAN can give a metal moments that are too large, or that the real one lacks, and can choose the wrong order."], "caution": "Some of these results are doubtful; see the notes after them.", "structure": {"cell": {"a": 6.411, "b": 4.06, "c": 6.801, "beta": 107.08}, "sites": [["Li", "1a", 0, 0, 0], ["Li", "1e", 0.5, 0.5, 0], ["Cu", "1f", 0, 0.5, 0.5], ["U", "1g", 0.5, 0, 0.5], ["Se", "2m", 0.2474, 0, 0.7537], ["Se", "2n", 0.2339, 0.5, 0.2617]], "relaxed_in": "r²SCAN", "starting_structure": "a calculated one from the Alexandria database"}, "values": {"band_gap_eV": 0.29, "gap_type": "indirect", "least_direct_gap_eV": 0.41, "band_gap_with_spin_orbit_eV": null}, "ground_state": {"method": "r²SCAN", "program": "dft", "energy_above_hull_meV_per_atom": 76, "band_gap_eV": 0.0, "band_gap_with_spin_orbit_eV": 0.0, "magnetic_order": "antiferromagnetic"}, "notes_on_the_results": {"notes": ["HSE06's state is the lower of two that were found with the d or f orbitals filled differently, by 4 meV per atom.", "The remaining notes are on the crystal's structure and ground state.", "Spin–orbit coupling takes the ground state's density of states at the Fermi level from 0.34 to 0.54 per eV per atom. So large a change may come from a sharp peak, and is then unreliable."]}, "run_times": {"this_property": ["HSE06 single point with band energies, 5 runs (16 atoms, 70 k-points, spin-polarised): from 25 min to 40 min (both of those: bands at 9 k-points) on 32 vCPUs (Intel Xeon), summing to 2.9 h.", "PBEsol+U single point, 2 runs (16 atoms, 8 k-points, spin-polarised): 30 to 38 s each on 4 vCPUs (Intel Xeon).", "PBEsol+U search for the lowest filling of the orbitals (16 atoms, 8 k-points, spin-polarised, light settings): 8.0 min on 4 vCPUs (Intel Xeon).", "Together these used 94 vCPU-hours."]}}